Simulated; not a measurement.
{"formula": "V3Ge", "space_group": "Pm-3n", "property": "optical response and colour of a metal", "method": {"name": "r²SCAN", "program": "dft", "known_error": "In our tests on 21 metals, its reflectance near 633 nm missed the measured one by 4 percentage points in the median, but by 19 to 28 in copper, TiN and AuAl₂, and in an earlier test by 38 in VN."}, "notes": ["The spectrum is that of independent particles, without local fields or spin–orbit coupling. The free electrons' damping isn't calculated, but taken as 0.1 eV. The transitions between bands are smeared by 0.1 eV, and their lifetimes, which would smooth peaks and dips, are left out.", "A reflectance is a flat surface's at normal incidence, and the colour is that of its mirror reflection in daylight. They and ε are means over polarisations. The film is free-standing and has that mean ε, and the sunlight is AM1.5G. The sphere is far smaller than the wavelength, and a value for a range is a mean over photon energy. The dip is the lowest clear local minimum from 390 to 750 nm, and its place is only rough.", "These are the figures of the magnetic order that is given, and can change much with that order. The plasma energy and colour can be far off if the moments are false.", "The lowest plasmon is taken as the first energy at which ε₁ rises through zero with an ε₂ under 2, or under 5 if that zero is sharp. The strongest peak of energy loss can lie far higher. Over 8 eV ε₁ often grazes zero, so the plasmon can be many eV wide, and another zero could have counted. Its energy hasn't been tested against measurement."], "caution": "The crystal's structure or ground state is in some doubt; see the notes after the results.", "values": {"unscreened_plasma_energy_of_free_electrons_eV": 3.52, "lowest_plasmon_eV": 21.21, "interband_onset_eV": null, "reflectance_percent": {"450 nm": 59, "550 nm": 59, "633 nm": 60, "650 nm": 60}, "permittivity_at_633_nm": {"ε1": 1.3, "ε2": 32}, "dip_in_reflectance": {"wavelength_nm": 410, "reflectance_percent": 57}, "interband_ε2": {"0.5 eV": 68, "0.75 eV": 40, "1 eV": 37, "1.25 eV": 46, "1.5 eV": 38, "2 eV": 32, "3 eV": 20, "5 eV": 7.9}, "colour_CIELAB": {"L*": 82, "a*": 1, "b*": 1, "C*": 1}, "sunlight_absorbed_by_an_opaque_piece_percent": 38, "daylight_through_a_10_nm_film_percent": 15, "absorption_of_a_small_sphere_in_water_um2_per_um3": {"400 to 700 nm": 11, "700 to 1350 nm": 3.4}, "mean_interband_ε2_from_800_to_2500_nm": 44}, "structure": {"cell": {"a": 4.735}, "sites": [["V", "6c", 0.25, 0, 0.5], ["Ge", "2a", 0, 0, 0]], "relaxed_in": "r²SCAN", "starting_structure": "a measured one from the Crystallography Open Database"}, "ground_state": {"method": "r²SCAN", "program": "dft", "energy_above_hull_meV_per_atom": 0, "magnetic_order": "ferromagnetic", "kind_of_order_is_decided_in_this_method": false}, "notes_on_the_results": {"notes": ["The mean ε₁ first rises through zero at 0.82 eV, but with an ε₂ of 37 that is too damped to count as a plasmon. The lowest zero that is sharp, or has little loss, is the plasmon at 21.21 eV.", "Up to 8 eV, the mean ε₂ of the transitions between bands has local peaks of 47 at 1.3 eV and 9.8 at 7.1 eV. It is already over 1 at 0.3 eV, the lowest energy that is looked at, so no onset is given. A clear window, in which it stays under 1 just above the plasmon, is looked for only where the plasmon lies under 5 eV.", "The absorption of a small sphere of it in water has no strong, clear peak between 0.5 and 5 eV, but rises to 61 μm² per μm³ by 5 eV. The sphere's plasmon needs ε₁ near −3.5 and a small ε₂.", "The remaining notes are on the crystal's structure and ground state.", "The magnetic order is undecided, since the lowest states are too close to rank with confidence. DFT often gives a metal weak moments that the real one lacks, so this one's may not be real."]}, "run_times": {"this_property": ["r²SCAN single point with independent-particle optics (8 atoms, 864 k-points, 64 empty bands, spin-polarised): 6.5 min on 4 vCPUs (AMD EPYC)."]}}